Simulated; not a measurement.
{"formula": "MgCr3(SO4)6", "space_group": "R3", "property": "electric field gradients and quadrupole couplings", "method": {"name": "r²SCAN+U (U = 1 eV on Cr)", "program": "dft", "known_error": "In our tests on 74 crystals, none a known magnet or with a U, 83 quadrupole couplings lay typically 10% from the measured ones, but small ones can be far off, and in four salts with nearly degenerate d orbitals Fe's Mössbauer splittings were mostly 1.6 to 3 times too large."}, "notes": ["The gradients are for atoms at rest. Vzz is the tensor's principal value of largest size. A coupling is the size of eQVzz/h, for the isotope's tabulated quadrupole moment Q (Stone, IAEA, INDC(NDS)-0833, 2021). A site's number counts its element's sites in the structure's order.", "The gradients are those of the magnetic state, whose order, uneven filling of the orbitals or slight distortion can give a site a gradient or an asymmetry that the structure's symmetry forbids. Where it makes a site's atoms differ, the largest is given. An NQR line leaves out the hyperfine field of that order, which would split it.", "The remaining notes are on the crystal's structure and ground state.", "In our tests on oxides, the gap in r²SCAN with a U missed measured ones by 0.5 eV on average, and was about as often too wide as too narrow.", "r²SCAN+U can choose the wrong magnetic order, or give one to a crystal that really has none."], "caution": "Some of these results are doubtful; see the notes after them.", "values": {"sites": {"Mg": {"Vzz_1e21_V_per_m2": -0.32, "asymmetry": 0.0, "Vzz_axis": "along c", "isotope": "25Mg", "quadrupole_coupling_size_MHz": 1.53, "highest_NQR_line_MHz": 0.458}, "Cr1": {"Vzz_1e21_V_per_m2": 0.046, "asymmetry": 0.0, "isotope": "53Cr", "quadrupole_coupling_size_MHz": 0.166, "highest_NQR_line_MHz": 0.083}, "Cr2": {"Vzz_1e21_V_per_m2": 6.5, "asymmetry": 0.0, "isotope": "53Cr", "quadrupole_coupling_size_MHz": 23.6, "highest_NQR_line_MHz": 11.8}, "Cr3": {"Vzz_1e21_V_per_m2": 0.41, "asymmetry": 0.0, "isotope": "53Cr", "quadrupole_coupling_size_MHz": 1.47, "highest_NQR_line_MHz": 0.737}, "S1": {"Vzz_1e21_V_per_m2": 2.18, "asymmetry": 0.6, "isotope": "33S", "quadrupole_coupling_size_MHz": 3.66, "highest_NQR_line_MHz": 1.94}, "S2": {"Vzz_1e21_V_per_m2": 2.76, "asymmetry": 0.99, "isotope": "33S", "quadrupole_coupling_size_MHz": 4.63, "highest_NQR_line_MHz": 2.67}, "O1": {"Vzz_1e21_V_per_m2": 13.3, "asymmetry": 0.04, "isotope": "17O", "quadrupole_coupling_size_MHz": 8.22, "highest_NQR_line_MHz": 2.46}, "O2": {"Vzz_1e21_V_per_m2": 13.1, "asymmetry": 0.08, "isotope": "17O", "quadrupole_coupling_size_MHz": 8.08, "highest_NQR_line_MHz": 2.42}, "O3": {"Vzz_1e21_V_per_m2": 14.3, "asymmetry": 0.18, "isotope": "17O", "quadrupole_coupling_size_MHz": 8.86, "highest_NQR_line_MHz": 2.64}, "O4": {"Vzz_1e21_V_per_m2": 14.6, "asymmetry": 0.17, "isotope": "17O", "quadrupole_coupling_size_MHz": 9.04, "highest_NQR_line_MHz": 2.7}, "O5": {"Vzz_1e21_V_per_m2": 15.0, "asymmetry": 0.18, "isotope": "17O", "quadrupole_coupling_size_MHz": 9.28, "highest_NQR_line_MHz": 2.76}, "O6": {"Vzz_1e21_V_per_m2": 14.3, "asymmetry": 0.32, "isotope": "17O", "quadrupole_coupling_size_MHz": 8.86, "highest_NQR_line_MHz": 2.61}, "O7": {"Vzz_1e21_V_per_m2": 14.3, "asymmetry": 0.24, "isotope": "17O", "quadrupole_coupling_size_MHz": 8.88, "highest_NQR_line_MHz": 2.63}, "O8": {"Vzz_1e21_V_per_m2": 14.7, "asymmetry": 0.12, "isotope": "17O", "quadrupole_coupling_size_MHz": 9.1, "highest_NQR_line_MHz": 2.72}}}, "structure": {"cell": {"a": 8.126, "c": 22.241}, "sites": [["Mg", "3a", 0, 0, 0.0002], ["Cr", "3a", 0, 0, 0.2055], ["Cr", "3a", 0, 0, 0.5108], ["Cr", "3a", 0, 0, 0.7138], ["S", "9b", 0.0422, 0.6683, 0.7758], ["S", "9b", 0.0459, 0.3746, 0.2734], ["O", "9b", 0.021, 0.8056, 0.053], ["O", "9b", 0.039, 0.2155, 0.9448], ["O", "9b", 0.082, 0.2182, 0.5604], ["O", "9b", 0.0983, 0.2317, 0.2563], ["O", "9b", 0.1405, 0.459, 0.331], ["O", "9b", 0.1664, 0.7075, 0.4361], ["O", "9b", 0.1902, 0.7531, 0.8232], ["O", "9b", 0.1913, 0.7484, 0.1288]], "relaxed_in": "r²SCAN+U (U = 1 eV on Cr)", "starting_structure": "a calculated one from the Materials Project"}, "ground_state": {"method": "r²SCAN+U", "program": "dft", "energy_above_hull_meV_per_atom": 13, "magnetic_order": "ferromagnetic"}, "notes_on_the_results": {"notes": ["Where the asymmetry is near 1, Vzz's sign and axis say little.", "The remaining notes are on the crystal's structure and ground state.", "The electrons with a U may settle in several states, and this is the lowest that a search found in this cell."]}, "run_times": {"this_property": ["r²SCAN+U single point with electric field gradients (34 atoms, 98 k-points, spin-polarised): 60 s on 16 vCPUs (AMD EPYC)."]}}